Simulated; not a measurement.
{"formula": "PtPb", "space_group": "P6_3/mmc", "property": "relaxed structure and ground state", "method": {"name": "r²SCAN+D3", "program": "dft", "in_general": "The crystal is relaxed with density functional theory in a plane-wave PAW code, using r²SCAN+D3, with spin. That is r²SCAN, a meta-GGA functional, with the D3(BJ) correction for dispersion forces. DFT starts from a learned potential's guess (PET-MAD or PET-OMat) where that lies near the starting structure, and from the starting structure too where the guess goes far. A few collinear magnetic orders are tried wherever a moment survives, and the relaxation keeps the starting symmetry unless such an order lowers it. All this is at 0 K, for perfectly ordered crystals, without zero-point energy, spin–orbit coupling or a Hubbard U. D3 adds an attraction between pairs of atoms, whose strength goes by their elements and their numbers of neighbours. It is used with Becke–Johnson damping and without its three-body term. D4 has one, but its pair terms differ too, since they depend on charges and have other fitted numbers. In the binding between layers, chains or molecules, that difference outweighed the triples in about half of 38 crystals that we compared. For some elements the pairs' strength can change abruptly with the number of neighbours, which put steps of up to 75 meV per atom in the energies of their measured crystals as we scaled the cells. Such steps turned up with Cr, Mn, Fe, Co, Ni, Ge, Mo, Tc, Ru, Pd, In, Sn, W, Re, Tl and Pb, though seldom with some of them."}, "notes": ["The dispersion term of r²SCAN+D3 can change abruptly with an atom's number of neighbours. As we scaled measured crystals' cells, this put steps of up to 6 meV per atom in the energies of some with Pb. We didn't check this crystal or its elements' references for such a step. One could make its cell and energy wrong."], "values": {"volume_Å3_per_atom": 21.93, "density_g_per_cm3": 15.23, "formation_energy_eV_per_atom": -0.287, "band_gap_eV": 0.0, "magnetic_order": "none"}, "structure": {"cell": {"a": 4.293, "c": 5.496}, "sites": [["Pt", "2a", 0, 0, 0], ["Pb", "2c", "1/3", "2/3", 0.25]], "relaxed_in": "r²SCAN+D3", "starting_structure": "a calculated one from the Materials Project", "before_relaxation": {"space_group": "P6_3/mmc", "cell": {"a": 4.327, "c": 5.525}, "sites": [["Pt", "2a", 0, 0, 0], ["Pb", "2c", "1/3", "2/3", 0.25]]}}, "notes_on_the_results": {"notes": ["Relaxed PtPb: space group P6_3/mmc, 4 atoms in the primitive cell, 21.93 Å³ per atom, 15.23 g/cm³", "Neighbours: Pt has 2 Pt at 2.75 Å and 6 Pb at 2.83 Å. Pb has 6 Pt at 2.83 Å. The shortest Pb–Pb distance is 3.70 Å.", "Formation energy: −0.287 eV per atom, from fcc Pt (space group Fm-3m) and fcc Pb (space group Fm-3m).", "Magnetism: no moments. No lower state came from starting with parallel spins.", "Band gap (r²SCAN+D3): none, so it is a metal. The density of states at the Fermi level, averaged over about 0.1 eV, is 0.45 per eV per atom."]}, "run_times": {"this_calculation": ["r²SCAN+D3 single point, 4 runs (4 atoms): from 4 s (448 k-points, light settings) to 5 s (448 k-points, spin-polarised, light settings) on 4 vCPUs (AMD EPYC), summing to 19 s.", "r²SCAN+D3 relaxation (4 atoms, 567 k-points, 5 steps): 10 s on 4 vCPUs (AMD EPYC).", "r²SCAN+D3 relaxation (4 atoms, 3,072 k-points, 5 steps): 6 s on 16 vCPUs (AMD EPYC).", "r²SCAN+D3 single point with band energies (4 atoms, 567 k-points, bands at 201 k-points): 8 s on 4 vCPUs (AMD EPYC).", "s-dftd3, D3 dispersion energies at several volumes (4 atoms): 1 s on 4 vCPUs (AMD EPYC).", "Together these used 4.1 vCPU-minutes."]}}